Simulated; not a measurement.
{"series": "Si on Ga's site in different crystals", "what_changes": "the host, in order of its band gap", "about": "These values are gathered from the members' own records, and the series may have further members that aren't given here. A pair of members is compared in the methods that have both. The methods disagree on it if two put it in opposite orders, each by more than any stated margin, and it's otherwise too close to tell if one is within that margin. Signs are counted likewise. A percentage is null where the mean size is within the margin. Agreement between methods doesn't show that they're right.", "quantities": [{"quantity": "the donor level, at which it stops being positive, in eV below the conduction-band bottom", "methods_and_checks": ["Each member is one guest atom in a supercell at one k-point, corrected for the cell's size, and usually by a larger cell in r²SCAN, which in narrow gaps has four. With VASP its structures were searched for in PBEsol and relaxed in r²SCAN, with rVV10 where that is named. The hybrids HSE06 and DD-RSH-CAM, in our DFT code, start mainly from those and from each other's, and r²SCAN's levels are set against HSE06's band edges, so the three aren't independent. Spin–orbit coupling is left out. Where an element has several sites, members may be on different ones. A value that isn't settled is left out, and the members' own records have further doubts. On 104 measured levels r²SCAN was 14% of the gap off on average, which passed our mark. It missed on 3d metals on a site and in Ge. On 105 measured levels HSE06 was 13% of the gap off on average, which passed our mark. It missed on 3d metals on a site, on interstitials and in Ge. On 98 measured levels DD-RSH-CAM was 16% of the gap off on average, which passed our mark. It missed on 3d metals on a site, on interstitials, in Ge, on single acceptors, on interstitial hydrogen and on 3d metals. The tests of the method as it's run here weren't blind: the calculation, and our rules for which values count, were refined after results on those cases had been seen, though nothing was fitted to them. In earlier blind tests against measurement, all three passed our mark on hydrogen and missed it on single donors, and r²SCAN passed it on 3d metals and missed it on single acceptors. A level in the gap is never negative, so the tally of signs says nothing here."], "members": [{"member": "GaSb (F-43m)", "note": "A hydrogen-like model gives it in each method.", "r²SCAN+rVV10": 0.0, "HSE06": 0.0, "DD-RSH-CAM": 0.0}, {"member": "GaAlSb2 (P-4m2)", "note": "A hydrogen-like model gives it in r²SCAN+rVV10. A spread carrier makes it less sure in HSE06 and DD-RSH-CAM.", "r²SCAN+rVV10": 0.01, "HSE06": 0.06, "DD-RSH-CAM": 0.15}, {"member": "GaAs (F-43m)", "note": "A hydrogen-like model gives it in each method.", "r²SCAN": 0.01, "HSE06": 0.0, "DD-RSH-CAM": 0.0}, {"member": "Ga7AlAs8 (F-43m)", "note": "A hydrogen-like model gives it in r²SCAN and HSE06. A spread carrier makes it less sure in DD-RSH-CAM.", "r²SCAN": 0.01, "HSE06": 0.0, "DD-RSH-CAM": 0.05}, {"member": "Ga3AlAs4 (P-43m)", "note": "A hydrogen-like model gives it in r²SCAN and HSE06. A spread carrier makes it less sure in DD-RSH-CAM.", "r²SCAN": 0.01, "HSE06": 0.0, "DD-RSH-CAM": 0.03}, {"member": "GaAlAs2 (P-4m2)", "note": "A hydrogen-like model gives it in r²SCAN. A spread carrier makes it less sure in HSE06 and DD-RSH-CAM.", "r²SCAN": 0.02, "HSE06": 0.1, "DD-RSH-CAM": 0.24}, {"member": "ZnInGaO4 (R3m)", "note": "A hydrogen-like model gives it in each method.", "r²SCAN": 0.03, "HSE06": 0.03, "DD-RSH-CAM": 0.03}, {"member": "GaP (F-43m)", "note": "It has no larger supercell.", "r²SCAN": 0.25, "HSE06": 0.17, "DD-RSH-CAM": 0.21}, {"member": "Ga3AlP4 (P-43m)", "note": "A hydrogen-like model gives it in r²SCAN. A spread carrier makes it less sure in HSE06. It isn't settled in DD-RSH-CAM.", "r²SCAN": 0.04, "HSE06": 0.21}, {"member": "GaAl3P4 (P-43m)", "note": "A hydrogen-like model gives it in each method.", "r²SCAN": 0.15, "HSE06": 0.15, "DD-RSH-CAM": 0.15}, {"member": "GaN (P6_3mc)", "note": "A hydrogen-like model gives it in each method.", "r²SCAN": 0.03, "HSE06": 0.03, "DD-RSH-CAM": 0.03}, {"member": "Ga2O3 (C2/m)", "note": "A hydrogen-like model gives it in each method.", "r²SCAN": 0.03, "HSE06": 0.03, "DD-RSH-CAM": 0.03}, {"member": "Ga2O3 (R-3c)", "note": "A hydrogen-like model gives it in each method.", "r²SCAN": 0.02, "HSE06": 0.02, "DD-RSH-CAM": 0.02}, {"member": "GaAl7N8 (Cm)", "note": "A hydrogen-like model gives it in each method.", "r²SCAN": 0.06, "HSE06": 0.06, "DD-RSH-CAM": 0.06}], "agreement": {"margin": 0.05, "all methods": {"on_each_member's_sign": {"agree": 3, "disagree": 0, "too_close_to_tell": 11}, "on_each_pair's_order": {"agree": 24, "disagree": 2, "too_close_to_tell": 63}}, "DD-RSH-CAM against HSE06": {"on_each_member's_sign": {"agree": 5, "disagree": 0, "too_close_to_tell": 8}, "on_each_pair's_order": {"agree": 33, "disagree": 0, "too_close_to_tell": 45}, "mean_difference": 0.0269, "mean_absolute_difference_as_percent_of_the_mean_size": null, "mean_absolute_difference_in_changes_between_members_as_percent_of_their_mean_size": 68.7}, "r²SCAN against HSE06": {"on_each_member's_sign": {"agree": 3, "disagree": 0, "too_close_to_tell": 9}, "on_each_pair's_order": {"agree": 17, "disagree": 1, "too_close_to_tell": 48}, "mean_difference": -0.0117, "mean_absolute_difference_as_percent_of_the_mean_size": 45.0, "mean_absolute_difference_in_changes_between_members_as_percent_of_their_mean_size": 68.4}, "r²SCAN+rVV10 against HSE06": {"on_each_member's_sign": {"agree": 0, "disagree": 0, "too_close_to_tell": 2}, "on_each_pair's_order": {"agree": 0, "disagree": 0, "too_close_to_tell": 1}, "mean_difference": -0.025, "mean_absolute_difference_as_percent_of_the_mean_size": null, "mean_absolute_difference_in_changes_between_members_as_percent_of_their_mean_size": 83.3}}}, {"quantity": "formation energy from the elements at 0 K, with the Fermi level in mid-gap, in eV", "methods_and_checks": ["The guest comes from its element at 0 K, and any atom that it replaces returns to its own, so no compound limits their chemical potentials. The Fermi level is in the middle of HSE06's gap, and each method has its own lowest charge there. The elements have r²SCAN's structures and magnetic orders in each method, but for weak moments and moves worth under 0.05 eV, and any change that r²SCAN found in a larger supercell is added in each. Unless it's noted otherwise, the r²SCAN and rev-vdW-DF2 values are VASP's, shifted by our DFT code's difference from it on single points in r²SCAN. The HSE06 value comes from the same code and supercells as its levels, with no dispersion forces. The rev-vdW-DF2 value comes from single points in VASP on r²SCAN's structures and spins, at each charge within 0.5 eV of the lowest in r²SCAN. HSE06's and rev-vdW-DF2's formation energies haven't been checked against measurements."], "members": [{"member": "GaSb (F-43m)", "r²SCAN+rVV10": 1.15, "HSE06": 1.19, "rev-vdW-DF2": 1.03}, {"member": "GaAlSb2 (P-4m2)", "r²SCAN+rVV10": 1.08, "HSE06": 1.15, "rev-vdW-DF2": 0.96}, {"member": "GaAs (F-43m)", "r²SCAN": 1.01, "HSE06": 0.96, "rev-vdW-DF2": 0.84}, {"member": "Ga7AlAs8 (F-43m)", "r²SCAN": 1.01, "HSE06": 0.95, "rev-vdW-DF2": 0.83}, {"member": "Ga3AlAs4 (P-43m)", "r²SCAN": 1.05, "HSE06": 1.0, "rev-vdW-DF2": 0.88}, {"member": "GaAlAs2 (P-4m2)", "r²SCAN": 1.04, "HSE06": 1.01, "rev-vdW-DF2": 0.87}, {"member": "ZnInGaO4 (R3m)", "r²SCAN": -2.78, "HSE06": -2.86, "rev-vdW-DF2": -2.89}, {"member": "GaP (F-43m)", "note": "It has no larger supercell.", "r²SCAN": 1.0, "HSE06": 0.95, "rev-vdW-DF2": 0.87}, {"member": "Ga3AlP4 (P-43m)", "r²SCAN": 0.86, "HSE06": 0.83, "rev-vdW-DF2": 0.73}, {"member": "GaAl3P4 (P-43m)", "r²SCAN": 0.66, "HSE06": 0.66, "rev-vdW-DF2": 0.55}, {"member": "GaN (P6_3mc)", "r²SCAN": -1.75, "HSE06": -1.78, "rev-vdW-DF2": -1.77}, {"member": "Ga2O3 (C2/m)", "r²SCAN": -3.27, "HSE06": -3.32, "rev-vdW-DF2": -3.23}, {"member": "Ga2O3 (R-3c)", "r²SCAN": -2.51, "HSE06": -2.59, "rev-vdW-DF2": -2.71}, {"member": "GaAl7N8 (Cm)", "r²SCAN": -1.4, "HSE06": -1.38, "rev-vdW-DF2": -1.43}], "agreement": {"margin": 0.1, "all methods": {"on_each_member's_sign": {"agree": 14, "disagree": 0}, "on_each_pair's_order": {"agree": 76, "disagree": 0, "too_close_to_tell": 15}}, "rev-vdW-DF2 against HSE06": {"on_each_member's_sign": {"agree": 14, "disagree": 0}, "on_each_pair's_order": {"agree": 76, "disagree": 0, "too_close_to_tell": 15}, "mean_difference": -0.0886, "mean_absolute_difference_as_percent_of_the_mean_size": 7.0, "mean_absolute_difference_in_changes_between_members_as_percent_of_their_mean_size": 4.3}, "r²SCAN against HSE06": {"on_each_member's_sign": {"agree": 12, "disagree": 0}, "on_each_pair's_order": {"agree": 56, "disagree": 0, "too_close_to_tell": 10}, "mean_difference": 0.0408, "mean_absolute_difference_as_percent_of_the_mean_size": 2.9, "mean_absolute_difference_in_changes_between_members_as_percent_of_their_mean_size": 1.7}, "r²SCAN+rVV10 against HSE06": {"on_each_member's_sign": {"agree": 2, "disagree": 0}, "on_each_pair's_order": {"agree": 0, "disagree": 0, "too_close_to_tell": 1}, "mean_difference": -0.055, "mean_absolute_difference_as_percent_of_the_mean_size": 4.7, "mean_absolute_difference_in_changes_between_members_as_percent_of_their_mean_size": null}}}]}